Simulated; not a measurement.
{"formula": "GaAsO4", "space_group": "C222_1", "property": "electric field gradients and quadrupole couplings", "method": {"name": "r²SCAN", "program": "dft", "known_error": "In our tests on 74 crystals, 83 quadrupole couplings of various elements lay typically 10% from the measured ones, and within 25% four times in five, though small ones can be far off."}, "notes": ["The gradients are for atoms at rest. Vzz is the tensor's principal value of largest size. A coupling is the size of eQVzz/h, for the isotope's tabulated quadrupole moment Q (Stone, IAEA, INDC(NDS)-0833, 2021). A site's number counts its element's sites in the structure's order.", "The remaining notes are on the crystal's structure and ground state.", "A real form can lie above another if it is made at high pressure or temperature. DFT can also misrank two forms, as r²SCAN puts rutile above anatase, and hcp Co above bcc.", "The gap in r²SCAN is typically 20 to 30% too narrow, by our tests."], "caution": "The crystal's structure or ground state is in some doubt; see the notes after the results.", "structure": {"cell": {"a": 7.045, "b": 7.067, "c": 7.144}, "sites": [["Ga", "4a", 0.1755, 0, 0], ["As", "4b", 0, 0.3291, 0.25], ["O", "8c", 0.0215, 0.2025, 0.0515], ["O", "8c", 0.1922, 0.4671, 0.282]], "relaxed_in": "r²SCAN", "starting_structure": "a calculated one from the Materials Project"}, "values": {"sites": {"Ga": {"Vzz_1e21_V_per_m2": -2.45, "asymmetry": 0.12, "isotope": "69Ga", "quadrupole_coupling_size_MHz": 10.1, "highest_NQR_line_MHz": 5.08}, "As": {"Vzz_1e21_V_per_m2": -1.53, "asymmetry": 0.56, "Vzz_axis": "at 43° to its shortest bond (to O)", "isotope": "75As", "quadrupole_coupling_size_MHz": 11.5, "highest_NQR_line_MHz": 6.05}, "O1": {"Vzz_1e21_V_per_m2": 13.8, "asymmetry": 0.44, "isotope": "17O", "quadrupole_coupling_size_MHz": 8.52, "highest_NQR_line_MHz": 2.47}, "O2": {"Vzz_1e21_V_per_m2": 13.6, "asymmetry": 0.47, "isotope": "17O", "quadrupole_coupling_size_MHz": 8.41, "highest_NQR_line_MHz": 2.43}}}, "ground_state": {"method": "r²SCAN", "program": "dft", "energy_above_hull_meV_per_atom": 13, "magnetic_order": "none"}, "notes_on_the_results": {"notes": ["By Löwdin's projections, As's p orbital along the axis of Vzz holds 0.64 electrons, and the two across it 0.65 each on average. These counts move charge from anions to cations, so they compare only between sites with like neighbours, and to about 0.03 electron. In our tests an imbalance of under 0.2 electron followed the gradient poorly.", "The remaining notes are on the crystal's structure and ground state.", "The crystal lies 13 meV per atom above another structure of this formula, a measured one (COD 1518033) in space group P3_121."]}, "run_times": {"this_property": ["r²SCAN single point with electric field gradients (12 atoms, 216 k-points): 17 s on 4 vCPUs (AMD EPYC).", "r²SCAN single point (12 atoms, 216 k-points): 21 s on 4 vCPUs (AMD EPYC).", "Together these used 2.5 vCPU-minutes."]}}